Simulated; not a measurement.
{"formula": "FeSn4", "space_group": "P4/mmm", "property": "Bader charges", "method": {"name": "r²SCAN, with Bader's analysis of the density", "program": "our DFT code", "known_error": "In our tests on over 100 crystals, our DFT code's and VASP's mean charges of an element differed by 0.01 e in the median, and by about 0.3 e at most, in perchlorates, where our DFT code's match a calculation with all the electrons."}, "notes": ["A Bader charge is not an oxidation state: in a salt it's usually smaller, and in an alloy it also counts how the atoms share the space.", "Our own script averages the atoms' charges, and gives any maximum of the density on a bond between two like atoms of a non-metal or metalloid to those atoms.", "Electrons between the atoms, as in an electride, count as an atom's unless the density has a maximum there.", "The values leave out spin–orbit coupling.", "The remaining notes are on the crystal's structure and ground state.", "r²SCAN puts the magnetic metals Cr, Fe and Co too low in energy beside many of their compounds, so one that has been made can seem unstable, most of all where that element is among its competing phases. r²SCAN puts grey tin, the reference for Sn, about 0.1 eV per atom too far below white tin, the metal (against the real difference in Mehl et al., arXiv:2010.07168). So a metal's formation energy can be about 0.1 eV too high for each Sn atom, as our fit to measured intermetallics also finds, with a wide scatter. That changes its energy above the hull only where elemental Sn is a competing phase.", "r²SCAN can give a metal moments that are too large, or that the real one lacks, and can choose the wrong order."], "caution": "The crystal's structure or ground state is in some doubt; see the notes after the results.", "structure": {"cell": {"a": 6.23, "c": 3.113}, "sites": [["Fe", "1a", 0, 0, 0], ["Sn", "4k", 0.261, 0.261, 0.5]], "relaxed_in": "r²SCAN", "starting_structure": "a calculated one from the Alexandria database"}, "values": {"mean_charges_e": {"Fe": 0.09, "Sn": -0.02}, "mean_basin_volumes_Å3": {"Fe": 14.3, "Sn": 26.6}}, "ground_state": {"method": "r²SCAN", "program": "our DFT code", "energy_above_hull_meV_per_atom": 136, "magnetic_order": "antiferromagnetic"}, "notes_on_the_results": {"notes": ["The remaining notes are on the crystal's structure and ground state.", "The crystal's relaxation moved far from the starting structure.", "The crystal's relaxation began in space group P4/mcc with 10 atoms in the primitive cell, and ended within 0.03 Å of the higher symmetry of space group P4/mmm."]}, "run_times": {"this_property": ["Our DFT code, r²SCAN single point with Bader charges (10 atoms, 360 k-points, spin-polarised): 41 s on 16 vCPUs (AMD EPYC)."]}}